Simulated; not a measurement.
{"formula": "InGa2As3", "space_group": "Cc", "property": "point defect", "of": {"defect": "Mg on Ga's site", "site": ["Ga", "4a", 0.4992, 0.246, -0.0006]}, "method": {"name": "HSE06 supercell at one k-point, with the atoms held where r²SCAN+rVV10 left them after a search in PBEsol, and corrected for its size", "program": "VASP 6.6.1, with our DFT code for the band gap and the permittivities, and pydefect 0.10.1 for the correction", "known_error": "Only two deep acceptors' levels were checked, which were 0.06 and 0.13 eV deeper than measured."}, "notes": ["Only the nearest neighbours are listed, so longer bonds may be left out.", "A shallow level's depth isn't the hybrid's own, since the model takes its mass and permittivity from the study in r²SCAN."], "caution": "Some of these results are doubtful; see the notes after them.", "values": {"host_band_gap_eV": 1.01, "stable_charges": [0, -1], "transition_levels": [{"charges": "0/-1", "above_valence_band_eV": 0.02, "below_conduction_band_eV": 0.99, "kind": "shallow acceptor"}]}, "structure": {"cell": {"a": 7.085, "b": 12.295, "c": 7.073, "beta": 109.27}, "sites": [["In", "4a", 0, 0.086, 0], ["Ga", "4a", 0.0003, 0.417, -0.0001], ["Ga", "4a", 0.4992, 0.246, -0.0006], ["As", "4a", 0.364, 0.4071, 0.1102], ["As", "4a", 0.3675, 0.2399, 0.6302], ["As", "4a", 0.3918, 0.0817, 0.1321]], "relaxed_in": "r²SCAN+rVV10", "starting_structure": "a calculated one from the Alexandria database"}, "ground_state": {"method": "r²SCAN+rVV10", "program": "our DFT code", "energy_above_hull_meV_per_atom": 11, "magnetic_order": "none"}, "notes_on_the_results": {"notes": ["Charges from +1 to −1 were calculated, in a supercell of 48 atoms whose images lie 10.8 Å apart. There, at one mean-value k-point, away from Γ, VASP relaxed nine defect structures with PBEsol, and then, with r²SCAN+rVV10, the best at each charge that the defect held. A relaxation stops, often at its first step in the second functional, once it is predicted to gain under 4 meV more in the first or 8 meV in the second, and that gain is counted. One that runs out of steps may have up to 50 meV left. The size correction (after Kumagai and Oba) uses a static permittivity of 14.3 to 14.4 by axis. Of two sites it is on the one that is lowest at a charge of −1, by 0.07 eV in PBEsol. Its other charges were started only there, and on another site its levels may differ.", "VASP then ran HSE06 on two of the defect's structures and on the perfect cell, with the atoms held. Those are the states that were stable in r²SCAN or might become so, and the hybrid hasn't tested any other charge. The valence-band top is the perfect cell's highest level, moved by r²SCAN's step from its k-point to the true top, and the gap of 1.0 eV is HSE06's by our DFT code.", "As the Fermi level rises through the gap, the defect's charge goes from 0 to −1. (0/−1) is shallow: no deeper state of its hole was found, and a hydrogen-like model with a calculated band mass of 0.29 free-electron masses binds it by roughly 0.019 eV. No positive state was found to be stable in the gap.", "Counting from the valence-band top, the study from r²SCAN+rVV10's energies, in the same gap, has (0/−1) shallow, about 0.019 eV from the valence-band top by a hydrogen-like model.", "At a charge of −1, it has 4 As at 2.52 to 2.54 Å, where Ga had 4 As at 2.44 to 2.47 Å.", "In HSE06 some of the charge is in a band at a charge of 0, so that state is left out.", "These further numbers aren't settled. A state at a charge of 0 isn't counted, since some of the charge is in a band. If it is counted, then by HSE06's own states, at 0 and −1, (0/−1) lies 0.17 eV above the valence-band top. The energy of so spread a hole depends on the cell. At its one k-point, the perfect crystal's highest filled level lies 0.11 eV below the valence-band top, and the hole gains up to 0.11 eV by exchange with itself.", "The remaining notes are on the crystal's structure and ground state.", "At its size, the gap in r²SCAN+rVV10 is typically 20 to 40% too narrow, by our tests, and can be under half the real one."]}, "run_times": {"this_property": ["Our DFT code, r²SCAN single point, 2 runs (12 atoms): 11 s (36 k-points) and 29 s (135 k-points) on 4 vCPUs (AMD EPYC).", "Our DFT code, r²SCAN single point with band energies (12 atoms, 100 k-points, bands at 150 k-points): 32 s on 16 vCPUs (AMD EPYC).", "Our DFT code, r²SCAN single point with band energies, 2 runs (12 atoms): 19 s (4×4×4 k-mesh, bands at 4 k-points) and 25 s (100 k-points, bands at 5 k-points) on 4 vCPUs (AMD EPYC).", "Our DFT code, HSE06 single point with band energies (12 atoms, 4×4×4 k-mesh, bands at 2 k-points): 3.1 min on 16 vCPUs (AMD EPYC).", "Our DFT code, r²SCAN DFPT Γ-point phonons, permittivity and Born charges with their ground state (12 atoms, 135 k-points, further k-points of its own for the field's response): 3.8 min on 16 vCPUs (AMD EPYC).", "pydefect, finite-size charge corrections, 9 runs: 2 to 3 s each on 4 vCPUs, summing to 22 s.", "Its runs, timed or not, include those on the perfect crystal, and the semilocal search for the defect's structures."]}}